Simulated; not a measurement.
{"formula": "ScPtSb", "space_group": "F-43m", "property": "Pockels effect", "method": {"name": "r²SCAN perturbation theory for χ⁽²⁾, the Raman tensors, the Born charges and the vibrations at Γ, in a clamped cell at 0 K and at low optical frequency", "program": "The DFT code, with our own scripts for combining those by Veithen, Gonze and Ghosez's formula", "known_error": "In our tests on three crystals whose gaps in r²SCAN are under 1.5 eV, CdSe's r was 0.9 times the measured one, GaAs's 1.4 times, and CuCl's had the wrong sign."}, "notes": ["r is in Voigt's notation, with x, y and z along a, b and c. Symmetry gives the entries that aren't listed, and all change sign in the inverted crystal.", "Each largest value is over all polarisations of the light and directions of the field. The field's sense, which isn't given, is the one that makes r positive, and its parts' signs follow that.", "A field E changes the refractive index n by −n³rE/2.", "A direction in square brackets is a lattice vector's.", "The values leave out spin–orbit coupling.", "The remaining notes are on the crystal's structure and ground state.", "With spin–orbit coupling a gap in r²SCAN is usually too narrow, so it needn't be nearer the real one than the gap without."], "caution": "The crystal's structure or ground state is in some doubt; see the notes after the results.", "values": {"largest_r_pm_per_V": 6.72, "largest_n3r_pm_per_V": 430, "largest_n3r_over_the_permittivity_along_the_field_pm_per_V": 23.0, "of_the_largest_r": {"light_polarised": "along [111]", "field": "along [111]", "electrons_part_pm_per_V": 7.92, "ions_part_pm_per_V": -1.2, "clamped_permittivity_along_the_field": 18.7, "vibrations_that_give_most": [{"frequency_cm-1": 154, "part_pm_per_V": -1.02, "kinetic_energy": "58% on Sb and 42% on Pt"}, {"frequency_cm-1": 228, "part_pm_per_V": -0.17, "kinetic_energy": "87% on Sc"}]}, "r_pm_per_V": {"r41": 5.82}, "electrons_parts_pm_per_V": {"r41": 6.86}, "ions_parts_pm_per_V": {"r41": -1.04}, "refractive_index": 3.998}, "structure": {"cell": {"a": 6.352}, "sites": [["Sc", "4a", 0, 0, 0], ["Pt", "4c", 0.25, 0.25, 0.25], ["Sb", "4b", 0.5, 0.5, 0.5]], "relaxed_in": "r²SCAN", "starting_structure": "a calculated one from the Materials Project"}, "ground_state": {"method": "r²SCAN", "program": "dft", "energy_above_hull_meV_per_atom": 0, "magnetic_order": "none"}, "notes_on_the_results": {"notes": ["The electrons' response keeps r²SCAN's own gap, which is about 0.8 eV on its k-mesh, though a mesh can miss the band edges. The cell is clamped, as above its acoustic resonances, so the part that a piezoelectric strain adds is left out.", "The product n³r is largest for about the same light and field as r.", "The ratio of n³r to the clamped permittivity along the field is largest for about the same light and field as r.", "The remaining notes are on the crystal's structure and ground state.", "Without spin–orbit coupling, a narrow gap in r²SCAN of a compound of Sb, Te, Hg or Tl can be too wide as well as too narrow."]}, "run_times": {"this_property": ["r²SCAN DFPT Raman tensors and χ⁽²⁾ with their ground state (3 atoms, 5×5×5 k-mesh, 8×8×8 k-mesh for the density and further k-points of its own for the field's response): 43 s on 16 vCPUs (AMD EPYC).", "r²SCAN DFPT Γ-point phonons, permittivity and Born charges with their ground state (3 atoms, 7×7×7 k-mesh, 7×7×7 k-mesh for the density and further k-points of its own for the field's response): 21 s on 4 vCPUs (Intel Xeon).", "Together these used 13 vCPU-minutes."]}}